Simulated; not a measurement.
{"formula": "Na2LiInBr4", "space_group": "Cmcm", "property": "relaxed structure and formation energy", "method": {"name": "r²SCAN+rVV10", "program": "dft"}, "notes": ["A learned potential took the relaxation's first steps, and DFT finished it. No distortion of lower symmetry was looked for, except any that an order of spins or orbitals brings, so the crystal may be unstable against one.", "The hull is built from a list of measured and predicted phases of these elements, in the same method. Most of those were relaxed by a learned potential and then loosely by DFT, which in a few left the potential's cell as it was.", "A label such as Br1 counts that element's sites, in the structure's order.", "The formation energy is relative to bcc Na, bcc Li, fcc In and solid Br₂.", "Our list of phases has no other structure of this formula, so none was compared.", "The gap of a halide in r²SCAN+rVV10 is typically 25 to 35% too narrow, by our tests."], "values": {"formation_energy_eV_per_atom": -1.479, "energy_above_hull_meV_per_atom": 40, "cohesive_energy_eV_per_atom": 3.04, "band_gap_eV": 3.75, "gap_is_direct": false, "least_direct_gap_eV": 3.79, "density_g_per_cm3": 3.68, "volume_Å3_per_atom": 27.49, "magnetic_order": "none", "dimensions_of_bonding": 3, "is_polar": false, "nearest_neighbours_Å": {"Li–Br": 2.46, "Na–Br": 2.89, "In–Br": 3.33}, "neighbours": {"Na": "6 Br (3 at 2.89 and 3 at 3.03 Å) [NaBr₆ octahedron, angles 84 to 98°]", "Li": "4 Br (2 at 2.46 and 2 at 2.50 Å) [LiBr₄ tetrahedron, angles 103 to 116°]", "In": "6 Br (4 at 3.33 and 2 at 3.37 Å) [distorted InBr₆ trigonal prism; 2 more Br at 4.01 Å]", "Br1": "4 Na at 2.89 Å", "Br2": "2 Li at 2.50 Å (116° apart), 2 Na at 3.03 Å and 2 In at 3.37 Å", "Br3": "1 Li at 2.46 Å, 3 Na (1 at 2.89 and 2 at 3.03 Å) and 2 In at 3.33 Å"}, "shortest_distances_of_other_pairs_Å": {"Na–Li": 3.61, "Li–In": 3.85, "Na–Na": 3.93}, "lowest_mixture_of_other_formulas": [{"formula": "NaBr", "space_group": "Fm-3m", "share_of_atoms": 0.5, "formation_energy_eV_per_atom": -1.8, "structure_is_from": "the Materials Project"}, {"formula": "InBr", "space_group": "Cmcm", "share_of_atoms": 0.25, "formation_energy_eV_per_atom": -0.741, "structure_is_from": "the Materials Project"}, {"formula": "LiBr", "space_group": "Fm-3m", "share_of_atoms": 0.25, "formation_energy_eV_per_atom": -1.736, "structure_is_from": "the Materials Project"}], "energy_above_that_mixture_meV_per_atom": 40}, "structure": {"cell": {"a": 4.229, "b": 14.342, "c": 14.5}, "sites": [["Na", "8f", 0, 0.3727, 0.0505], ["Li", "4c", 0, 0.8436, 0.25], ["In", "4c", 0, 0.119, 0.25], ["Br", "4a", 0, 0, 0], ["Br", "4c", 0, 0.436, 0.25], ["Br", "8f", 0, 0.2627, 0.6167]], "relaxed_in": "r²SCAN+rVV10", "before_relaxation": {"source": "a calculated one from the Alexandria database", "space_group": "Cmcm", "cell": {"a": 4.301, "b": 14.627, "c": 14.927}, "sites": [["Na", "8f", 0, 0.3732, 0.0493], ["Li", "4c", 0, 0.8441, 0.25], ["In", "4c", 0, 0.1205, 0.25], ["Br", "4a", 0, 0, 0], ["Br", "4c", 0, 0.4361, 0.25], ["Br", "8f", 0, 0.2618, 0.6182]]}}, "notes_on_the_results": {"notes": ["Through its 6 Br, Na shares edges with 5 Na, 2 Li and 1 In, and corners with 3 Na (Na–Br–Na 145 to 180°), 1 Li and 6 In. Through its 4 Br, Li shares edges with 4 Na and 3 In, and corners with 2 Na, 2 Li (Li–Br–Li 116°) and 2 In. Through its 6 Br, In shares faces with 2 In, edges with 2 Na and 3 Li, and corners with 12 Na and 2 Li.", "No moments survive from a start with parallel spins.", "The band gap is indirect, from the zone-boundary point k = (0, 1, 0.5) to the zone-boundary point k = (0.5, 0.5, 0). The least direct gap lies at a point near k = (0, 1, 0.33). Here k is in the reciprocal axes of the conventional cell."], "on_the_method": {"known_error": "On compounds with a large volume per atom in our tests, it missed measured formation enthalpies by 0.06 eV per atom and volumes by 1.7% on average. Its competing phases and elements may have used any of our builds. Put on one zero, their energies agreed within 0.13 meV per atom in nine of ten, but about one magnetic run in fifty ended in another state."}}, "run_times": {"relaxation_and_ground_state": ["The learned potential PET-MAD, first guess at the structure, which DFT may not use (16 atoms): 9 s on 4 vCPUs (Intel Xeon).", "r²SCAN+rVV10 single point (16 atoms, 24 k-points, spin-polarised): 22 s on 4 vCPUs (Intel Xeon).", "r²SCAN+rVV10 relaxation, 2 runs (16 atoms): 12 s (24 k-points, 7 steps) and 15 s (96 k-points, 2 steps) on 16 vCPUs (Intel Xeon).", "r²SCAN+rVV10 single point with band energies, 2 runs (16 atoms, 24 k-points): 8 s (bands at 29 k-points) and 15 s (bands at 60 k-points) on 16 vCPUs (Intel Xeon).", "Together these used 15 vCPU-minutes."]}}